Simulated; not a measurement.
{"material": "amorphous BaO on InP", "family": "amorphous insulators on silicon, germanium and other cubic channels", "design": {"channel": "InP", "host": "Ba", "guest": null, "share": 0.1, "nitrogen": 0}, "what": "one periodic stack of amorphous BaO and InP(001), with two interfaces", "formula": "Ba61In48O73P40", "method": "A stack is periodic, with two abrupt interfaces on InP(001), and has no native oxide, interlayer, hydrogen or fixed charge. Both of the channel's faces end in In. The insulator has just enough extra anions to take the electrons of the faces' cut bonds. The insulator was melted and quenched between the faces by the learned potential PET-MAD, with every mass set to 25 u, under restraints that keep the channel whole, its back bonds free of anions, the anions apart and the film unpolarised. Then r²SCAN relaxed it for up to about eight steps at one k-point, with the channel's inner planes held, and lined up the two sides by the potentials at their atoms. The insulator's edges are medians over 6 cells of the glass alone, which PET-MAD quenched and r²SCAN relaxed. They are from PBE0 with 1/ε∞ of exact exchange, in one snapshot of PET-MAD's zero-point and 300 K vibrations. The channel's edges are HSE06's at r²SCAN's lattice, with the valence edge raised as spin–orbit coupling raises r²SCAN's. The code is our DFT code, but for the channel's lattice and spin–orbit shift and the glass's ε∞, which are VASP's.", "check_against_measurements": {"summary": "This method failed its check, against internal photoemission from one group on 12 channels and photoemission from seven groups on silicon. Between channels, a change in the insulator's conduction edge over the channel's valence edge was 0.68 eV off (root mean square), where 0.5 was allowed and predicting no change gives 0.70. A change of insulator was 0.69 eV off for electrons, against 0.64, and 0.87 for holes, against 0.92. Without silica, both were about twice as far off as predicting no change. Against internal photoemission, the conduction edges of insulators other than silica lay 0.5 eV too low on silicon, on average, and 0.5 eV too high on germanium. Barriers for holes were 0.7 eV too high on average, and Al₂O₃'s and HfO₂'s on silicon 0.9 to 2.3 eV too high. Nine of the alloy channels weren't compared, SiGe among them. The channel's gap, which the barrier for electrons subtracts, is unchecked, as are the density, the permittivity and the bonds.", "properties": {}}, "caveats": ["The potential feels no long-range field, and it sets where the ions near the interface end up, and so the interface's dipole. Melting eight pairs again in r²SCAN moved their mean barriers by up to 0.7 eV, and the standard errors leave that out.", "A stack has a gap if r²SCAN gives it over 0.3 eV at its one k-point. The others are averaged in, and the mean is unsound if they are the majority.", "By our own rule, a cell is partly crystallised if its cations' strongest Bragg peak is over half a perfect crystal's. Glassy ones have 0.15 to 0.4 of it, and some lie between.", "The hybrid's gaps of these glasses can miss those of real films by about 2 eV either way. Silica's is 9.9 eV against a measured 8.9 (Afanas'ev and Stesmans, 2000)."], "this_stack": {"electron_barrier_ev": 1.542, "hole_barrier_ev": 0.825, "r2scan_gap_at_one_k_point_ev": 1.465}, "mean_of_all_stacks": {"electron_barrier_ev": 1.563, "hole_barrier_ev": 0.804, "percent_with_a_gap": 100.0}, "partly_crystallised": false, "strongest_bragg_peak_of_the_cations": 0.268, "mean_atom_of_the_channel_faces": {"bonds_to_insulator_anions": 2.0, "bonds_to_insulator_cations": 0.0, "bonds_along_the_face": 0.0, "share_with_under_four_bonds": 0.0}, "largest_force_left_ev_angstrom": 0.165, "quench_ps": 13.8, "structure_from_learned_potential": {"lattice_angstrom": [[11.81, 0.0, 0.0], [0.0, 11.81, 0.0], [0.0, 0.0, 41.174]], "sites_fractional": [["In", 0.9956, 0.9917, 0.3557], ["In", 0.2874, 0.2871, 0.3667], ["In", 0.0001, 0.4844, 0.3484], ["In", 0.216, 0.7167, 0.3583], ["In", 0.5429, 0.0444, 0.3613], ["In", 0.7682, 0.2616, 0.3538], ["In", 0.5012, 0.4937, 0.3567], ["In", 0.7606, 0.7787, 0.3631], ["P", 0.1439, 0.3622, 0.3223], ["P", 0.3807, 0.1343, 0.3286], ["P", 0.1292, 0.8705, 0.3228], ["P", 0.3762, 0.6285, 0.3241], ["P", 0.6281, 0.376, 0.321], ["P", 0.8851, 0.1264, 0.3203], ["P", 0.6249, 0.8822, 0.325], ["P", 0.8662, 0.6315, 0.3246], ["In", 0.0069, 0.2521, 0.2856], ["In", 0.2558, 0.0044, 0.2885], ["In", 0.9982, 0.75, 0.2868], ["In", 0.2545, 0.5024, 0.2867], ["In", 0.4992, 0.2492, 0.2868], ["In", 0.7516, 0.0003, 0.2868], ["In", 0.5015, 0.7541, 0.2878], ["In", 0.7502, 0.5045, 0.2863], ["P", 0.125, 0.125, 0.251], ["P", 0.375, 0.375, 0.251], ["P", 0.125, 0.625, 0.251], ["P", 0.375, 0.875, 0.251], ["P", 0.625, 0.125, 0.251], ["P", 0.875, 0.375, 0.251], ["P", 0.625, 0.625, 0.251], ["P", 0.875, 0.875, 0.251], ["In", 0.0, 0.0, 0.2151], ["In", 0.25, 0.25, 0.2151], ["In", 0.0, 0.5, 0.2151], ["In", 0.25, 0.75, 0.2151], ["In", 0.5, 0.0, 0.2151], ["In", 0.75, 0.25, 0.2151], ["In", 0.5, 0.5, 0.2151], ["In", 0.75, 0.75, 0.2151], ["P", 0.125, 0.375, 0.1793], ["P", 0.375, 0.125, 0.1793], ["P", 0.125, 0.875, 0.1793], ["P", 0.375, 0.625, 0.1793], ["P", 0.625, 0.375, 0.1793], ["P", 0.875, 0.125, 0.1793], ["P", 0.625, 0.875, 0.1793], ["P", 0.875, 0.625, 0.1793], ["In", 0.0, 0.25, 0.1434], ["In", 0.25, 0.0, 0.1434], ["In", 0.0, 0.75, 0.1434], ["In", 0.25, 0.5, 0.1434], ["In", 0.5, 0.25, 0.1434], ["In", 0.75, 0.0, 0.1434], ["In", 0.5, 0.75, 0.1434], ["In", 0.75, 0.5, 0.1434], ["P", 0.125, 0.125, 0.1076], ["P", 0.375, 0.375, 0.1076], ["P", 0.125, 0.625, 0.1076], ["P", 0.375, 0.875, 0.1076], ["P", 0.625, 0.125, 0.1076], ["P", 0.875, 0.375, 0.1076], ["P", 0.625, 0.625, 0.1076], ["P", 0.875, 0.875, 0.1076], ["In", 0.9971, 0.9988, 0.0693], ["In", 0.246, 0.2511, 0.0727], ["In", 0.999, 0.4996, 0.0708], ["In", 0.2526, 0.7496, 0.0715], ["In", 0.4957, 0.0023, 0.0717], ["In", 0.7475, 0.2537, 0.0713], ["In", 0.5001, 0.501, 0.0727], ["In", 0.7526, 0.7539, 0.0695], ["P", 0.1152, 0.3626, 0.0353], ["P", 0.3663, 0.1264, 0.0366], ["P", 0.1341, 0.8728, 0.0328], ["P", 0.3779, 0.6225, 0.0358], ["P", 0.6223, 0.3812, 0.0353], ["P", 0.861, 0.1259, 0.0325], ["P", 0.6191, 0.8822, 0.0339], ["P", 0.8886, 0.6313, 0.032], ["In", 0.0027, 0.2273, 0.9963], ["In", 0.2352, 0.0206, 0.9972], ["In", 0.0508, 0.7234, 0.9956], ["In", 0.2594, 0.4795, 0.0048], ["In", 0.4774, 0.2663, 0.0024], ["In", 0.7017, 0.0384, 0.9974], ["In", 0.5123, 0.7366, 0.9998], ["In", 0.7354, 0.5216, 0.0016], ["Ba", 0.4379, 0.3664, 0.8693], ["O", 0.4552, 0.3514, 0.5043], ["Ba", 0.2211, 0.2386, 0.9382], ["O", 0.758, 0.7573, 0.7841], ["Ba", 0.0522, 0.53, 0.6203], ["Ba", 0.4459, 0.2236, 0.7742], ["Ba", 0.9344, 0.9973, 0.822], ["O", 0.7348, 0.7592, 0.4135], ["O", 0.9215, 0.7258, 0.6903], ["Ba", 0.1574, 0.0338, 0.5873], ["O", 0.8949, 0.3666, 0.3761], ["O", 0.4017, 0.0273, 0.7944], ["O", 0.3856, 0.4129, 0.3871], ["O", 0.842, 0.7379, 0.524], ["O", 0.9975, 0.6135, 0.4501], ["Ba", 0.5131, 0.3562, 0.6992], ["O", 0.288, 0.8523, 0.8874], ["Ba", 0.5791, 0.4525, 0.6122], ["Ba", 0.2867, 0.2343, 0.4744], ["Ba", 0.3309, 0.5207, 0.7856], ["O", 0.0148, 0.7633, 0.9482], ["O", 0.3984, 0.8284, 0.6489], ["O", 0.7809, 0.4578, 0.9569], ["O", 0.1048, 0.262, 0.6056], ["O", 0.459, 0.5078, 0.7387], ["O", 0.6081, 0.8672, 0.716], ["O", 0.9934, 0.3023, 0.9511], ["Ba", 0.9746, 0.8347, 0.4321], ["Ba", 0.6675, 0.3292, 0.513], ["Ba", 0.8043, 0.8226, 0.9288], ["O", 0.4422, 0.7079, 0.7989], ["O", 0.2614, 0.2315, 0.8778], ["Ba", 0.8876, 0.3201, 0.5894], ["O", 0.839, 0.4774, 0.6257], ["Ba", 0.2976, 0.9832, 0.6795], ["O", 0.0732, 0.7276, 0.6049], ["O", 0.1518, 0.5846, 0.9772], ["O", 0.0974, 0.0994, 0.9765], ["Ba", 0.9768, 0.5036, 0.9439], ["Ba", 0.4947, 0.7424, 0.4131], ["Ba", 0.9292, 0.5892, 0.7758], ["O", 0.4969, 0.2501, 0.6311], ["O", 0.7687, 0.8414, 0.5957], ["O", 0.4053, 0.5659, 0.8908], ["O", 0.8686, 0.9035, 0.3787], ["Ba", 0.6194, 0.0594, 0.6901], ["O", 0.625, 0.2043, 0.7323], ["O", 0.8907, 0.2071, 0.8121], ["O", 0.2474, 0.0239, 0.47], ["O", 0.267, 0.8343, 0.5548], ["Ba", 0.9452, 0.4679, 0.4921], ["O", 0.6618, 0.7212, 0.8876], ["Ba", 0.2111, 0.8098, 0.7792], ["Ba", 0.2817, 0.3282, 0.6397], ["Ba", 0.4642, 0.7045, 0.7036], ["O", 0.9259, 0.8847, 0.8786], ["O", 0.6593, 0.5286, 0.5289], ["O", 0.8352, 0.5223, 0.8264], ["O", 0.28, 0.8397, 0.7242], ["Ba", 0.061, 0.7616, 0.5457], ["Ba", 0.1727, 0.3705, 0.7255], ["O", 0.1487, 0.6092, 0.758], ["Ba", 0.1042, 0.2758, 0.8319], ["Ba", 0.0529, 0.0711, 0.4978], ["O", 0.4423, 0.7842, 0.9567], ["Ba", 0.3133, 0.7127, 0.6031], ["Ba", 0.3088, 0.0393, 0.8501], ["Ba", 0.7898, 0.9311, 0.5411], ["O", 0.4868, 0.6293, 0.4665], ["Ba", 0.135, 0.6873, 0.6998], ["O", 0.8015, 0.4704, 0.7431], ["O", 0.2637, 0.7593, 0.4049], ["O", 0.3586, 0.3664, 0.977], ["Ba", 0.2759, 0.9932, 0.4115], ["Ba", 0.1691, 0.3534, 0.5519], ["O", 0.5062, 0.9636, 0.4042], ["Ba", 0.5215, 0.4382, 0.4429], ["Ba", 0.4891, 0.9742, 0.937], ["O", 0.7442, 0.4499, 0.4608], ["O", 0.5441, 0.0569, 0.5517], ["O", 0.3041, 0.0393, 0.9517], ["Ba", 0.4528, 0.568, 0.5322], ["O", 0.5837, 0.158, 0.9769], ["O", 0.3237, 0.4464, 0.584], ["O", 0.5933, 0.5747, 0.6645], ["Ba", 0.8102, 0.5388, 0.4098], ["Ba", 0.6268, 0.5486, 0.7793], ["O", 0.2342, 0.3104, 0.7853], ["O", 0.2292, 0.2291, 0.4101], ["Ba", 0.8295, 0.2583, 0.7529], ["Ba", 0.779, 0.6261, 0.5719], ["Ba", 0.0973, 0.928, 0.9132], ["O", 0.1114, 0.0029, 0.6505], ["O", 0.0215, 0.2119, 0.7249], ["Ba", 0.7247, 0.9975, 0.4239], ["O", 0.5389, 0.3809, 0.8133], ["Ba", 0.6042, 0.5521, 0.923], ["Ba", 0.9345, 0.8629, 0.6373], ["O", 0.6418, 0.6458, 0.9792], ["O", 0.6367, 0.3399, 0.8955], ["Ba", 0.5428, 0.8785, 0.7756], ["O", 0.0003, 0.9731, 0.5512], ["Ba", 0.6405, 0.1114, 0.6042], ["O", 0.076, 0.2977, 0.4773], ["O", 0.8038, 0.0592, 0.6607], ["Ba", 0.8411, 0.8565, 0.7335], ["O", 0.2573, 0.1489, 0.5385], ["O", 0.1019, 0.5934, 0.3756], ["O", 0.1293, 0.0673, 0.8225], ["Ba", 0.1513, 0.0871, 0.7594], ["Ba", 0.2858, 0.6836, 0.9296], ["Ba", 0.4373, 0.2402, 0.5607], ["O", 0.5963, 0.558, 0.3936], ["Ba", 0.3779, 0.9579, 0.52], ["Ba", 0.7429, 0.3413, 0.8401], ["O", 0.6711, 0.1502, 0.3809], ["Ba", 0.8093, 0.7229, 0.8452], ["Ba", 0.4601, 0.7382, 0.8605], ["O", 0.9826, 0.4705, 0.5547], ["Ba", 0.7961, 0.5488, 0.6836], ["Ba", 0.6023, 0.7746, 0.6308], ["Ba", 0.746, 0.248, 0.9387], ["O", 0.3291, 0.2406, 0.7049], ["Ba", 0.0206, 0.2258, 0.418], ["Ba", 0.708, 0.6603, 0.4821], ["O", 0.5314, 0.6517, 0.5871], ["O", 0.7301, 0.0011, 0.9498], ["O", 0.0632, 0.027, 0.4001], ["O", 0.8829, 0.9878, 0.4656], ["O", 0.6867, 0.2858, 0.5737], ["O", 0.0203, 0.9111, 0.7671], ["Ba", 0.9888, 0.1638, 0.6661], ["O", 0.1749, 0.4944, 0.6707], ["Ba", 0.1883, 0.5733, 0.4303]]}, "structure_after_r2scan": {"lattice_angstrom": [[11.81, 0.0, 0.0], [0.0, 11.81, 0.0], [0.0, 0.0, 41.174]], "sites_fractional": [["In", 0.9983, 0.9878, 0.3538], ["In", 0.2761, 0.2818, 0.3686], ["In", 0.9994, 0.4815, 0.352], ["In", 0.2065, 0.7168, 0.3592], ["In", 0.5416, 0.0434, 0.362], ["In", 0.7683, 0.2605, 0.3554], ["In", 0.4975, 0.4856, 0.3556], ["In", 0.765, 0.7791, 0.3617], ["P", 0.1406, 0.3625, 0.323], ["P", 0.3779, 0.1337, 0.3292], ["P", 0.1278, 0.8652, 0.3205], ["P", 0.3736, 0.6293, 0.3251], ["P", 0.6287, 0.3711, 0.3206], ["P", 0.8833, 0.126, 0.3206], ["P", 0.6255, 0.8832, 0.3247], ["P", 0.8672, 0.627, 0.3249], ["In", 0.006, 0.2518, 0.2861], ["In", 0.2564, 0.0037, 0.2889], ["In", 0.995, 0.7455, 0.2865], ["In", 0.2535, 0.5021, 0.2875], ["In", 0.4968, 0.2463, 0.2873], ["In", 0.7512, 0.0005, 0.2869], ["In", 0.5004, 0.7533, 0.2883], ["In", 0.7496, 0.503, 0.2866], ["P", 0.125, 0.125, 0.251], ["P", 0.375, 0.375, 0.251], ["P", 0.125, 0.625, 0.251], ["P", 0.375, 0.875, 0.251], ["P", 0.625, 0.125, 0.251], ["P", 0.875, 0.375, 0.251], ["P", 0.625, 0.625, 0.251], ["P", 0.875, 0.875, 0.251], ["In", 0.0, 0.0, 0.2151], ["In", 0.25, 0.25, 0.2151], ["In", 0.0, 0.5, 0.2151], ["In", 0.25, 0.75, 0.2151], ["In", 0.5, 0.0, 0.2151], ["In", 0.75, 0.25, 0.2151], ["In", 0.5, 0.5, 0.2151], ["In", 0.75, 0.75, 0.2151], ["P", 0.125, 0.375, 0.1793], ["P", 0.375, 0.125, 0.1793], ["P", 0.125, 0.875, 0.1793], ["P", 0.375, 0.625, 0.1793], ["P", 0.625, 0.375, 0.1793], ["P", 0.875, 0.125, 0.1793], ["P", 0.625, 0.875, 0.1793], ["P", 0.875, 0.625, 0.1793], ["In", 0.0, 0.25, 0.1434], ["In", 0.25, 0.0, 0.1434], ["In", 0.0, 0.75, 0.1434], ["In", 0.25, 0.5, 0.1434], ["In", 0.5, 0.25, 0.1434], ["In", 0.75, 0.0, 0.1434], ["In", 0.5, 0.75, 0.1434], ["In", 0.75, 0.5, 0.1434], ["P", 0.125, 0.125, 0.1076], ["P", 0.375, 0.375, 0.1076], ["P", 0.125, 0.625, 0.1076], ["P", 0.375, 0.875, 0.1076], ["P", 0.625, 0.125, 0.1076], ["P", 0.875, 0.375, 0.1076], ["P", 0.625, 0.625, 0.1076], ["P", 0.875, 0.875, 0.1076], ["In", 0.9985, 0.9975, 0.0686], ["In", 0.2471, 0.2501, 0.0729], ["In", 0.0005, 0.4977, 0.0713], ["In", 0.2519, 0.7498, 0.0711], ["In", 0.497, 0.0013, 0.072], ["In", 0.7481, 0.2531, 0.071], ["In", 0.5004, 0.5006, 0.0723], ["In", 0.7529, 0.7524, 0.0703], ["P", 0.1152, 0.3602, 0.036], ["P", 0.3673, 0.1247, 0.0373], ["P", 0.1331, 0.87, 0.0317], ["P", 0.3767, 0.6214, 0.0356], ["P", 0.6231, 0.3809, 0.0351], ["P", 0.8624, 0.1252, 0.0327], ["P", 0.6218, 0.8812, 0.0353], ["P", 0.8866, 0.6286, 0.0342], ["In", 0.0034, 0.2276, 0.9962], ["In", 0.2368, 0.0211, 0.9971], ["In", 0.0437, 0.713, 0.9967], ["In", 0.2573, 0.4767, 0.0049], ["In", 0.4772, 0.2642, 0.0027], ["In", 0.7021, 0.0364, 0.9981], ["In", 0.5152, 0.7372, 0.0009], ["In", 0.7395, 0.5212, 0.0013], ["Ba", 0.4306, 0.3597, 0.8705], ["O", 0.4487, 0.3333, 0.5016], ["Ba", 0.2182, 0.2387, 0.9381], ["O", 0.7367, 0.7152, 0.7903], ["Ba", 0.0064, 0.5198, 0.6255], ["Ba", 0.4335, 0.209, 0.782], ["Ba", 0.9154, 0.9924, 0.8269], ["O", 0.7192, 0.7567, 0.4104], ["O", 0.8974, 0.702, 0.6928], ["Ba", 0.115, 0.0385, 0.5917], ["O", 0.8904, 0.3664, 0.3789], ["O", 0.4349, 0.0244, 0.8109], ["O", 0.3811, 0.4071, 0.3855], ["O", 0.7948, 0.75, 0.5241], ["O", 0.0305, 0.6341, 0.4585], ["Ba", 0.4717, 0.3279, 0.7002], ["O", 0.273, 0.8397, 0.8909], ["Ba", 0.5498, 0.4592, 0.6144], ["Ba", 0.2681, 0.2301, 0.4773], ["Ba", 0.3013, 0.512, 0.784], ["O", 0.9982, 0.7471, 0.9499], ["O", 0.3617, 0.8296, 0.6551], ["O", 0.7842, 0.4605, 0.9565], ["O", 0.0613, 0.2647, 0.6092], ["O", 0.4312, 0.4999, 0.7372], ["O", 0.5907, 0.847, 0.7253], ["O", 0.9915, 0.3024, 0.9513], ["Ba", 0.0133, 0.8452, 0.4316], ["Ba", 0.6574, 0.3427, 0.5129], ["Ba", 0.7865, 0.8063, 0.9324], ["O", 0.3983, 0.7047, 0.801], ["O", 0.2503, 0.2293, 0.8778], ["Ba", 0.8494, 0.3121, 0.5889], ["O", 0.7941, 0.4577, 0.6291], ["Ba", 0.2521, 0.991, 0.6818], ["O", 0.0364, 0.7165, 0.6088], ["O", 0.1455, 0.5775, 0.9776], ["O", 0.0964, 0.0972, 0.9771], ["Ba", 0.9759, 0.5044, 0.9381], ["Ba", 0.4884, 0.7365, 0.4069], ["Ba", 0.9167, 0.5575, 0.7801], ["O", 0.4715, 0.2701, 0.6364], ["O", 0.7491, 0.8083, 0.5986], ["O", 0.3939, 0.5577, 0.8946], ["O", 0.8816, 0.8922, 0.3793], ["Ba", 0.5832, 0.027, 0.6954], ["O", 0.5842, 0.1824, 0.735], ["O", 0.8742, 0.2013, 0.8132], ["O", 0.2215, 0.0184, 0.4724], ["O", 0.2102, 0.8532, 0.5617], ["Ba", 0.9407, 0.4809, 0.4917], ["O", 0.6491, 0.7064, 0.8894], ["Ba", 0.1816, 0.801, 0.784], ["Ba", 0.2512, 0.3272, 0.6388], ["Ba", 0.4372, 0.6999, 0.7047], ["O", 0.9146, 0.8703, 0.8825], ["O", 0.6176, 0.5347, 0.5293], ["O", 0.8776, 0.504, 0.8378], ["O", 0.228, 0.8635, 0.7299], ["Ba", 0.0104, 0.774, 0.5505], ["Ba", 0.1427, 0.3525, 0.7242], ["O", 0.1228, 0.606, 0.7595], ["Ba", 0.0899, 0.2672, 0.8306], ["Ba", 0.0322, 0.0713, 0.5033], ["O", 0.4453, 0.79, 0.9587], ["Ba", 0.2635, 0.7242, 0.6084], ["Ba", 0.2891, 0.0281, 0.8542], ["Ba", 0.7363, 0.9319, 0.5514], ["O", 0.441, 0.616, 0.4584], ["Ba", 0.1102, 0.6842, 0.7018], ["O", 0.7704, 0.4522, 0.7476], ["O", 0.2535, 0.7722, 0.4045], ["O", 0.3596, 0.3657, 0.9776], ["Ba", 0.2839, 0.9995, 0.4143], ["Ba", 0.1285, 0.341, 0.5532], ["O", 0.5053, 0.9614, 0.4044], ["Ba", 0.5045, 0.4278, 0.4412], ["Ba", 0.4922, 0.9769, 0.9368], ["O", 0.7354, 0.4711, 0.4634], ["O", 0.5175, 0.0246, 0.563], ["O", 0.3102, 0.0474, 0.9528], ["Ba", 0.411, 0.554, 0.535], ["O", 0.5859, 0.1568, 0.978], ["O", 0.3065, 0.4167, 0.5771], ["O", 0.5658, 0.6001, 0.6635], ["Ba", 0.7971, 0.5437, 0.4103], ["Ba", 0.5971, 0.5354, 0.7771], ["O", 0.2165, 0.3032, 0.7833], ["O", 0.228, 0.2315, 0.4137], ["Ba", 0.7933, 0.2404, 0.7544], ["Ba", 0.7571, 0.614, 0.5708], ["Ba", 0.0796, 0.9139, 0.9166], ["O", 0.064, 0.9962, 0.6527], ["O", 0.9801, 0.2032, 0.7241], ["Ba", 0.733, 0.9841, 0.4223], ["O", 0.5325, 0.375, 0.8154], ["Ba", 0.5918, 0.5417, 0.9253], ["Ba", 0.8972, 0.8487, 0.6422], ["O", 0.6455, 0.648, 0.9802], ["O", 0.6322, 0.3363, 0.8976], ["Ba", 0.5329, 0.86, 0.7848], ["O", 0.95, 0.9868, 0.5567], ["Ba", 0.6057, 0.125, 0.613], ["O", 0.0599, 0.2924, 0.4842], ["O", 0.752, 0.0532, 0.6585], ["Ba", 0.8118, 0.8198, 0.74], ["O", 0.2304, 0.1458, 0.5418], ["O", 0.0974, 0.594, 0.3786], ["O", 0.1149, 0.054, 0.8216], ["Ba", 0.0998, 0.0661, 0.7576], ["Ba", 0.2848, 0.684, 0.9337], ["Ba", 0.4235, 0.2362, 0.5597], ["O", 0.5927, 0.545, 0.3931], ["Ba", 0.3416, 0.9569, 0.5277], ["Ba", 0.7401, 0.3421, 0.8421], ["O", 0.672, 0.1459, 0.3817], ["Ba", 0.8079, 0.7034, 0.8494], ["Ba", 0.4419, 0.7274, 0.8618], ["O", 0.9357, 0.4695, 0.5554], ["Ba", 0.7549, 0.5402, 0.6862], ["Ba", 0.5558, 0.7806, 0.6257], ["Ba", 0.7479, 0.2479, 0.94], ["O", 0.2835, 0.2227, 0.6977], ["Ba", 0.0096, 0.2026, 0.4223], ["Ba", 0.6636, 0.6657, 0.4838], ["O", 0.4711, 0.6494, 0.5872], ["O", 0.7265, 0.9951, 0.9509], ["O", 0.0827, 0.0271, 0.3947], ["O", 0.91, 0.0255, 0.4538], ["O", 0.6469, 0.2859, 0.5733], ["O", 0.9736, 0.9022, 0.7729], ["Ba", 0.941, 0.1598, 0.6653], ["O", 0.1513, 0.4912, 0.6709], ["Ba", 0.2093, 0.5814, 0.4339]]}, "definitions": "The barrier for holes is the channel's valence edge less the insulator's, and that for electrons is the insulator's conduction edge less the channel's. By our own rule, the glass's valence edge passes over one filled level for every 20 anions, which in oxides usually puts it 0.2 to 0.7 eV under the highest, and with nitrogen can put it further. Its conduction edge passes over up to as many empty levels that are spread over fewer than ten atoms.", "run_times": ["r²SCAN and HSE06 on the channel's crystal in our DFT code (8 atoms): 28 s on 16 vCPUs (AMD EPYC).", "melt, quench and vibrations of the glass with PET-MAD, 6 runs (88 atoms): 935 to 1,506 s each on 4 vCPUs (AMD EPYC).", "r²SCAN relaxation of the glass in our DFT code, 6 runs (88 atoms): 201 to 2,735 s each on 16 vCPUs (AMD EPYC, Intel Xeon).", "levels of the glass in our DFT code, once with HSE06 and twice with dielectric-dependent PBE0, 6 runs (88 atoms): 299 to 526 s each on 16 vCPUs (AMD EPYC, Intel Xeon).", "melt and quench of the insulator on the channel with PET-MAD, 10 runs (222 atoms): 488 to 3,494 s each on 16 vCPUs (AMD EPYC, Intel Xeon).", "r²SCAN relaxation of the stack in our DFT code, 10 runs (222 atoms): 439 to 850 s each on 16 vCPUs (AMD EPYC, Intel Xeon)."]}